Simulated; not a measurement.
{"film": "Ir", "face": "Ir(100)", "precursor": "Ir(EtCp)(cod)", "co_reactants": ["O3", "H2"], "abbreviations": {"EtCpH": "1-ethylcyclopentadiene, C7H10", "EtCp": "ethylcyclopentadienyl, C7H9", "cod": "1,5-cyclooctadiene, C8H12"}, "about": "A calculated cycle of thermal atomic layer deposition (ALD), in growth on one face of the film itself, so it says nothing of nucleation on another material. Its values are calculated, and use a measurement only where they say so. The precursor and the process may never have been tried, and volatility wasn't calculated. * marks an adsorbed species, (g) a gas and (s) a solid. Formulas show which atoms are joined, and no multiple bonds.", "caveat": "In rev-vdW-DF2's tests of this slab with Cl, CO and an adatom, a finer k-mesh than the energies' moved an energy of adsorption by up to 0.009 eV (0.5%), a wider cell (where the site was the same) by 0.02 eV (0.9%), and more held layers by 0.06 eV (3.3%), where the percentages are of those energies' mean size. This face is as it was cut. A real clean Ir(100) takes on a denser, nearly hexagonal top layer, which many adsorbates undo, and which wasn't calculated.", "series": ["Thermal ALD on Ir(100) with O3 and then H2, in which the metal's precursor changes", "Thermal ALD on Ir(100) from Ir(EtCp)(cod), in which the co-reactant changes", "Thermal ALD from Ir(EtCp)(cod) and O3 and then H2, in which the film or its face changes"], "conditions": "Ir(EtCp)(cod) at 10 Pa for 2 s, then O3 at 100 Pa for 10 s, then H2 at 100 Pa for 10 s, each followed by 5 s in vacuum.", "method": {"slab": "The slab was cut from the crystal at rev-vdW-DF2's lattice (a = 3.859 Å), and is 7.7 Å thick, with its lowest 60% of atoms held. In rev-vdW-DF2 its surface energy is 22% above that of the lowest face that was tried, (111).", "dft": "Plane-wave PAW DFT in our DFT code. Each adsorbed fragment and each step was calculated alone on a slab about 11 to 14 Å wide. Learned potentials proposed poses and paths, and rev-vdW-DF2 gave the structures and the adsorbates' harmonic vibrations. r²SCAN+rVV10, optB88-vdW and RPBE are single points on those. optB88-vdW is close kin to rev-vdW-DF2, so their agreement shows little. RPBE has no dispersion, and can leave a molecule unbound on those structures, which acts as a false barrier to its landing, so its kinetics means little for bulky precursors.", "network": "The steps were listed by rule: the loss of each ligand, the scissions of small fragments, chosen transfers of H and of ligands, and the ways to volatile products. A step outside that list may be faster. A metal complex or silane that any of our cycles doses is taken only in the pose in which it lands, even where a step makes it on the face. Some have a form that is lower by 0.2 to about 2 eV, so such a step can be far too slow. A larger ligand breaks down only by the one or two routes that a rough search with the learned potential PET-MAD found easiest, and takes H in one order. That choice matters: for one Ru precursor, adding other cycles' carbon fragments cut the growth 7 to 600 times, and the precursor's own deposition thousands of times.", "rates": "Harmonic transition-state theory, on the adsorbates' own modes less a saddle's lowest, with those under 50 cm⁻¹ raised to that, and ideal gases with their full entropy. There's no tunnelling, and equivalent paths count once. Diffusion and a molecule's landing in its adsorbed state are assumed to have no barrier. An atom joins or leaves a solid, with no barrier, as a bare adatom. On a flat face a lone one usually lies well above the solid, so the last ligand may leave more easily at a real step or island. A metal atom can also do so with one of the face's O, as at a kink, and in a further run with one halogen. Either can give etching, which may or may not be real. Where DFT's layers of a compound film's own elements, or of Al or Zn, gather into islands, atoms also pass straight between those and the solids, which can speed etching as well as growth, though a step's values are a lone adatom's. Other atoms first have to leave theirs.", "simulation": "Our own mean-field rate equations, with 15 sites a nm² and nothing fitted to measurements, ran from the clean face for up to 100 cycles. Residues can go on building up for thousands, so even a growth that isn't marked as still changing may later fall, or stop. By-products never return, one with a metal, Si or B but no C or H leaves no faster than its vapour pressure in that functional allows (where it isn't also a reactant, and the calculated solids and 100 Pa of O2 can make it up; RPBE's is often many powers of ten above the others', and can give false etching), and the face keeps its structure. In a cycle, residues stay on top and block the face, and a solid that their chemical potentials favour is only noted. The precursor was also run by itself, on the steps that all its cycles on this face share, and once more with its metal's carbides, nitrides, oxides and phosphides free to grow and one atomic layer of the film within reach. Any carbon of its own can also become graphite, with no barrier, in a third such run, and in no other. In those three its own O, and its N except on a nitride, are crowded as its other fragments are. No other solid has a surface of its own, so the model can miss the growth of an oxide that ends a real window. The cycles ended sooner only where they repeated exactly, or were very slow to integrate. Any others are marked as still changing if their deposit varied by over 5% plus 0.005 atoms a nm² in the last 30, unless they swing. A swing's mean can depend on the time steps. Bare foreign adatoms that are under 1e-20 a site name no solid, unless the face also holds islands of them, or bare carbon chains.", "crowding": "A fragment's binding weakens as in DFT's layers of it, or of one with the same two or more atoms other than H, and steeply beyond the densest, which a small cell can make too sharp for a large ligand. Any other, and NH3, is raised by the layer's spreading pressure times its van der Waals footprint, and if it's volatile by at most its binding. Any attraction in DFT's layers is left out, unless single atoms gather into islands. A gas with a calculated vapour pressure counts as volatile above 1e-4 Pa, a sharp switch that can itself start or stop the growth. Only this cycle's own layers lend their curves, so another cycle on this face may crowd the same fragment differently. A molecule that may lie on top of the layer takes almost no room, so one that evaporates slowly can pile up past a layer. A metal complex's saddle is raised as its reactants are, and any other by the mean of its two sides. There are no hydrogen bonds between unlike species, so NH3 and H2O are hindered too much. In 5678 of our rev-vdW-DF2 calculations of a fragment or a saddle in a layer of another, made after this rule was chosen, the mean rise was 0.52 eV, and 0.80 eV by this rule, whose mean error was 0.50 eV (77% of the rises' mean size). 40% of those layers were of O, CO, Cl or F, and 75% on pure metals. A full layer can jam, since a step's products need their whole size in it, which can give a false lack of growth. Growth can be very sensitive to those sizes: making one residue 7% smaller cut one cycle's a hundredfold, and giving fragments that differ only in H their own sizes, in place of one, moved some onsets by over 200 K, in several functionals alike. The model also assumes that H crowds only H, that bare metal atoms crowd only each other, that a co-reactant's own O, N, halogen, Si, B, Al or Zn species crowd only each other (but for O beside a halide or oxide precursor), and that all the rest crowd each other. In DFT's layers those groups do crowd each other. The assumption stands in for a real layer's defects and for reactions on top of it, so the groups' amounts can add up to more than a real face holds. One further run has a single group. Where a layer was calculated in two cells, and its lone fragment binds more strongly in the wider one than in the narrower, that gain is left out, as is any smaller repulsion."}, "checks_against_measurements": ["This model missed our pass mark against published processes (70% of each outcome right, and temperatures within 50 K, better than guessing their median and 75% in order). So did an earlier version, whose cases guided its changes. It ran at its own doses, on flat faces, and is fitted to no case, but wasn't built blind to any. Growth counted, self-limited or not, at any temperature that the paper tried, unless one foreign solid stayed favoured. The figures are rev-vdW-DF2's. Its new cases are too few for a pass. Of 6 processes that grew the metal, it grew it in 3, but all of those are just old cases with one more dose. In 6 that grew an oxide or a nitride, it grew no metal, but nothing else either. For 7 precursors, its temperatures of decomposition were a mean 219 K from the published ones (42% of the absolute temperature; +162 K with its sign), or 120 K (23%; +40 K) if their carbon can become graphite, against 85 K for guessing their median. Many of the published ones are only upper bounds, and one is disputed. On the old cases, which are no test of the changes, it grew the metal in 19 of the 24 that did (RPBE in 4, and rev-vdW-DF2 in 2 if every adsorbate crowds every other), and wrongly in 3 of the 11 that didn't. It was off by 78 K (16%; +58 K) in 18 lowest reported temperatures of growth, against 47 K for guessing, and by 267 K (50%; +255 K) in 8 of decomposition, or 126 K (24%; +37 K) with graphite, against 86 K. Temperatures outside 50 to 650 °C count as those ends, and without graphite 9 of the 15 precursors didn't decompose below 650 °C. Most of the processes that grew the metal burn the ligands of Ru, Rh or Ir, and none confirms the model's growth from a chloride, or of a silicide or an aluminide.", "The model also missed our pass mark on published processes for Co, Cu, Ni, Pt, W and four nitrides, with no silicide or aluminide among them. They were listed beforehand, but the model was then changed after runs on closely related cycles, and a few weren't calculated. In rev-vdW-DF2 it grew the metal in 13 of 15 that did (7 if every adsorbate crowds every other, and 4 in RPBE), though two of those were only a Cu precursor's own decomposition. The count stayed at 13 until more of nitrogen's steps were added, which made it 14, but that came after these results had been seen, so the gain is no test. It grew the metal in just 2 of 12 more that had been set aside as poorer tests. It grew a conducting nitride in 2 of 10 that did, and only from 450 °C. Of 28 that gave an oxide, another nitride or nothing, it wrongly grew the conductor in 11 (4 with that crowding), and nothing in 14. With O₂ or O₃ as the only co-reactant, all 12 processes of Co, Cu, Ni and W really gave oxides, but it gave the metal in 7. It was off by a mean 122 K (23% of the absolute temperature; +89 K with its sign) in 11 lowest reported temperatures of growth, most of all on the nitrides, against 79 K for guessing their median. In 11 temperatures of decomposition, many only bounds and none on Cu or Ni, it was off by 264 K (51%; +264 K), or 135 K (26%; +84 K) with graphite, against 66 K. Those figures count as 650 °C the 2 that didn't grow below that, and the 7 that didn't decompose (1 with graphite).", "Against the tabulated enthalpies of 26 whole reactions of 12 precursors (halides, carbonyls and RuO₄), for each molecule of precursor, the mean absolute error was 1.57 eV (47% of the mean size) in rev-vdW-DF2, 1.59 (47%) in r²SCAN+rVV10, 1.94 (57%) in optB88-vdW and 1.76 (52%) in RPBE. Every one was too far uphill in every method, so the methods' spread doesn't show this error. VASP repeated three of them in all but RPBE, and was a further 0.05 to 0.36 eV uphill (2% to 13% of the error). In rev-vdW-DF2, 93 differences between them of over 0.3 eV (5.1 on average) were 15% off, and 95% had the right sign. So rev-vdW-DF2 missed our pass mark (0.5 eV and 15%). For 3 that burn two precursors' ligands, the mean absolute error was 5.53 eV (8.9% of the mean size) in rev-vdW-DF2, 4.46 (7.1%) in r²SCAN+rVV10, 5.67 (9.1%) in optB88-vdW and 4.88 (7.8%) in RPBE. So rev-vdW-DF2 missed our pass mark (the same).", "Against 15 barriers of small molecules on Ru, Rh, Ir and NiAl, derived from measurements (three are those of functionals that match molecular beams, one of them RPBE), the mean absolute error was 0.41 eV (46% of the mean size) in rev-vdW-DF2, 0.50 (55%) in r²SCAN+rVV10, 0.35 (39%) in optB88-vdW and 0.16 (18%) in RPBE. On average rev-vdW-DF2 put the 7 from the gas 0.56 eV (77%) too low, the 5 splittings on the surface 0.29 eV (31%) too low and the 3 recombinations 0.28 eV (22%) too high. In rev-vdW-DF2, 29 differences between them of over 0.2 eV (0.87 on average) were 58% off, and 86% had the right sign. So rev-vdW-DF2 missed our pass mark (0.2 eV and 25%, with differences under 50% off and 85% right in sign). RPBE met it. Trends between faces are barely tested. No measured case had a halogen, a precursor or a large ligand, or was on Mo or a silicide.", "Against 9 binding energies of H, O and small molecules on Ru, Rh and Ir, derived from measurements, the mean absolute error was 0.33 eV (29% of the mean size) in rev-vdW-DF2, 0.49 (43%) in r²SCAN+rVV10, 0.33 (29%) in optB88-vdW and 0.29 (25%) in RPBE. In rev-vdW-DF2, all of them were too strong. RPBE's error is mostly that of NH₃ and two alkanes, which it binds too weakly or not at all. In rev-vdW-DF2, 7 differences between them of over 0.2 eV (0.61 on average) were 25% off, and 100% had the right sign. So rev-vdW-DF2 missed our pass mark (0.2 eV and 25%, with differences under 50% off and 85% right in sign). Trends between faces are barely tested. No measured case had a halogen, a precursor or a large ligand, or was on Mo or a compound."], "this_network": {"fragments": 170, "steps": {"with a saddle": 272, "with no saddle on their lowest proposed path": 4, "with an estimated top": 9, "dropped, since a fragment of theirs falls apart by itself": 2, "left out for want of a value": 1}, "layers": 12, "left_out": ["C2H5* → CH3* + CH2*"]}, "how_steps_are_given": "Each functional's list is the reaction energy and the barrier (electronic, in eV), and log10 of the rate constant per second at 200, 300 and 400 °C. All are for the bare face, and count from reactants that lie apart, so crowding changes them. A rate is the constant times each reactant's coverage, and a landing's is for one site at its dose's pressure. The bonds and the prefactor are rev-vdW-DF2's, and the prefactor goes with the electronic barrier at 300 °C. The lists of fastest steps rank only scissions, chosen transfers and desorption, and not additions or most other reverse steps, which may be faster.", "cycle": {"simulation": "rev-vdW-DF2's at 275 °C", "outcome": "self-limited growth", "its last cycle's balance for each Ir atom, to two figures, without traces but with side reactions, which an endless supply of gas can make huge": "Ir(EtCp)(cod)(g) + 1.1e+07 O3(g) + 2.4 H2(g) → Ir(s) + 15 CO2(g) + 1.7e+07 O2(g) + 13 H2O(g)", "route": "One closed route along that cycle's net flows, for one unit of Ir. Others run beside it, so its net reaction needn't be the balance. On balance this route takes up no H2.", "net": {"reaction": "Ir(EtCp)(cod)(g) + 81/2 O3(g) → Ir(s) + 15 CO2(g) + 81/2 O2(g) + 21/2 H2O(g)", "electronic energy, and free energy at 200, 300 and 400 °C with each gas at 1 bar, in eV": {"rev-vdW-DF2": [-137.03, -153.62, -157.22, -160.72], "r²SCAN+rVV10": [-156.11, -172.7, -176.3, -179.8], "optB88-vdW": [-139.12, -155.71, -159.31, -162.82], "RPBE": [-142.95, -159.55, -163.14, -166.65]}, "agreement": "The functionals agree on the sign at 300 °C, where they differ by up to 19.08 eV, or 12% of its mean size.", "by_other_methods": {"about": "Enthalpy at 298 K, partly from measurement. The gases and the solid's free atoms are in each method, in Gaussians, with rev-vdW-DF2's vibrations. The atoms condense by their elements' measured enthalpies of sublimation (CRC Handbook, 2000), and a compound forms from its elements in rev-vdW-DF2. It has no spin–orbit coupling, whose lowering of a heavy atom would put deposition further downhill. No rate or simulation uses it. Against the tabulated enthalpies of 12 reductions of gaseous halides and oxides by H₂, the mean absolute error was 0.46 eV (20% of the mean size) in ωB97M-V, 0.55 (23%) in ωB97M(2) and 0.35 (15%) in CCSD(T). So ωB97M-V missed our pass mark (0.5 eV and 15%). On the 26 reactions by which the slabs' methods were checked, the mean absolute error was 0.72 eV (21% of the mean size) in ωB97M-V, 0.85 (25%) in ωB97M(2) and 0.32 (9.4%) in CCSD(T). On the 3 that burn ligands, the mean absolute error was 1.68 eV (2.7% of the mean size) in ωB97M-V, 1.68 (2.7%) in ωB97M(2) and 0.32 (2.1%) in CCSD(T) (on the 1 that gave a value). No scored case had Rh or Ir.", "enthalpy_at_25_°C_eV": {"CCSD(T)": -151.69, "ωB97M-V": -163.79, "ωB97M(2)": -161.7}}}, "doses": [{"dose": "Ir(EtCp)(cod)", "sum": "Ir(EtCp)(cod)(g) → Ir(s) + CCHCHCCCHCHC* + CCHCHCC* + 1/2 CCHCHC* + 7 H2(g)", "steps": [{"step": "Ir(EtCp)(cod)(g) → Ir(EtCp)(cod)*", "rev-vdW-DF2": [-1.81, 0.0, 3.6, 3.6, 3.5], "r²SCAN+rVV10": [-2.23, 0.0, 3.6, 3.6, 3.5], "optB88-vdW": [-1.83, 0.0, 3.6, 3.6, 3.5], "RPBE": [0.14, 0.14, -3.3, -2.9, -2.7]}, {"step": "Ir(EtCp)(cod)* → Ir(cod)* + (EtCp)*", "note": "Its top is the highest of several saddles.", "rev-vdW-DF2": [-3.97, 0.15, 11.4, 11.6, 11.8], "r²SCAN+rVV10": [-4.26, 0.09, 12.0, 12.1, 12.2], "optB88-vdW": [-3.9, 0.2, 10.8, 11.1, 11.4], "RPBE": [-3.39, 0.26, 10.3, 10.7, 11.0], "bonds_at_the_saddle": "Ir–C 2.30 Å", "log10_prefactor": 12.9}, {"step": "Ir(cod)* → Ir(cyclo[CCH2CH2CHCHCH2CH2CH])* + H*", "rev-vdW-DF2": [-0.24, 0.55, 8.3, 9.1, 9.6], "r²SCAN+rVV10": [-0.46, 0.46, 9.3, 9.9, 10.3], "optB88-vdW": [-0.04, 0.7, 6.7, 7.7, 8.4], "RPBE": [0.33, 0.92, 4.4, 5.8, 6.8], "bonds_at_the_saddle": "C–H 1.43 Å", "log10_prefactor": 13.9}, {"step": "Ir(cyclo[CCH2CH2CHCHCH2CH2CH])* → Ir* + cyclo[CCH2CH2CHCHCH2CH2CH]*", "note": "In DFT further bonds parted beyond its top.", "rev-vdW-DF2": [0.47, 2.0, 3.9, 5.3], "r²SCAN+rVV10": [0.46, 1.11, 2.6, 4.5, 5.7], "optB88-vdW": [0.44, 1.26, 1.0, 3.1, 4.6], "RPBE": [0.76, 1.67, -3.3, -0.5, 1.6], "bonds_at_the_saddle": "Ir–C 2.31 Å", "log10_prefactor": 14.2}, {"step": "cyclo[CCH2CH2CHCHCH2CH2CH]* → cyclo[CCCH2CH2CHCHCH2CH2]* + H*", "rev-vdW-DF2": [-0.8, 0.12, 12.7, 12.8, 12.8], "r²SCAN+rVV10": [-0.87, 0.08, 13.0, 13.0, 13.1], "optB88-vdW": [-0.7, 0.16, 12.2, 12.4, 12.5], "RPBE": [-0.66, 0.16, 12.2, 12.3, 12.5], "bonds_at_the_saddle": "C–H 1.45 Å", "log10_prefactor": 13.8}, {"step": "cyclo[CCCH2CH2CHCHCH2CH2]* → cyclo[CCCH2CH2CCHCH2CH2]* + H*", "rev-vdW-DF2": [-0.44, 0.19, 11.9, 12.1, 12.3], "r²SCAN+rVV10": [-0.63, 0.16, 12.3, 12.4, 12.5], "optB88-vdW": [-0.42, 0.26, 11.2, 11.6, 11.8], "RPBE": [-0.45, 0.26, 11.2, 11.5, 11.8], "bonds_at_the_saddle": "C–H 1.53 Å", "log10_prefactor": 13.8}, {"step": "cyclo[CCCH2CH2CCHCH2CH2]* → cyclo[CCCH2CH2CCCH2CH2]* + H*", "rev-vdW-DF2": [-0.57, 0.11, 12.9, 12.9, 12.9], "r²SCAN+rVV10": [-0.53, 0.2, 11.9, 12.1, 12.2], "optB88-vdW": [-0.5, 0.18, 12.1, 12.2, 12.4], "RPBE": [-0.44, 0.22, 11.7, 11.9, 12.1], "bonds_at_the_saddle": "C–H 1.46 Å", "log10_prefactor": 13.9}, {"step": "cyclo[CCCH2CH2CCCH2CH2]* → cyclo[CCCH2CH2CCCH2CH]* + H*", "rev-vdW-DF2": [-0.18, 0.83, 6.0, 7.3, 8.2], "r²SCAN+rVV10": [-0.3, 0.66, 7.8, 8.8, 9.4], "optB88-vdW": [-0.1, 0.91, 5.2, 6.6, 7.6], "RPBE": [-0.09, 0.88, 5.4, 6.8, 7.8], "bonds_at_the_saddle": "C–H 1.55 Å", "log10_prefactor": 14.6}, {"step": "cyclo[CCCH2CH2CCCH2CH]* → cyclo[CCCH2CH2CCCHCH]* + H*", "rev-vdW-DF2": [-0.14, 1.13, 3.8, 5.6, 6.9], "r²SCAN+rVV10": [-0.26, 1.06, 4.6, 6.3, 7.5], "optB88-vdW": [-0.09, 3.3, 5.2, 6.6], "RPBE": [-0.09, 1.17, 3.4, 5.3, 6.6], "bonds_at_the_saddle": "C–H 1.55 Å", "log10_prefactor": 15.6}, {"step": "cyclo[CCCH2CH2CCCHCH]* → cyclo[CCCH2CHCCCHCH]* + H*", "rev-vdW-DF2": [-0.08, 0.92, 4.6, 6.1, 7.1], "r²SCAN+rVV10": [-0.2, 0.89, 4.9, 6.3, 7.3], "optB88-vdW": [0.0, 1.01, 3.6, 5.3, 6.4], "RPBE": [0.04, 1.05, 3.3, 5.0, 6.2], "bonds_at_the_saddle": "C–H 1.35 Å", "log10_prefactor": 14.2}, {"step": "(EtCp)* → cyclo[C(CH2CH2)CHCHCHCH]* + H*", "rev-vdW-DF2": [-0.48, 0.44, 8.6, 9.1, 9.6], "r²SCAN+rVV10": [-0.63, 0.37, 9.4, 9.8, 10.1], "optB88-vdW": [-0.4, 0.55, 7.5, 8.2, 8.8], "RPBE": [-0.1, 0.78, 5.0, 6.2, 7.0], "bonds_at_the_saddle": "C–H 1.44 Å", "log10_prefactor": 13.0}, {"step": "cyclo[C(CH2CH2)CHCHCHCH]* → cyclo[C(CH2CH)CHCHCHCH]* + H*", "rev-vdW-DF2": [-0.5, 0.14, 12.5, 12.6, 12.6], "r²SCAN+rVV10": [-0.61, 0.08, 13.0, 13.1, 13.0], "optB88-vdW": [-0.41, 0.22, 11.6, 11.8, 12.0], "RPBE": [-0.41, 0.21, 11.7, 11.9, 12.1], "bonds_at_the_saddle": "C–H 1.50 Å", "log10_prefactor": 13.8}, {"step": "cyclo[CCCH2CHCCCHCH]* → CCH2CHCCCHCHC*", "rev-vdW-DF2": [-0.76, 1.25, 1.0, 3.2, 4.8], "r²SCAN+rVV10": [-0.9, 1.35, -0.1, 2.3, 4.0], "optB88-vdW": [-0.79, 1.19, 1.7, 3.8, 5.3], "RPBE": [-0.77, 1.22, 1.3, 3.5, 5.1], "bonds_at_the_saddle": "C–C 2.02 Å", "log10_prefactor": 14.2}, {"step": "cyclo[C(CH2CH)CHCHCHCH]* → cyclo[C(CH2C)CHCHCHCH]* + H*", "rev-vdW-DF2": [-0.14, 0.67, 7.3, 8.3, 9.1], "r²SCAN+rVV10": [-0.25, 0.63, 7.6, 8.6, 9.3], "optB88-vdW": [-0.1, 0.72, 6.7, 7.8, 8.7], "RPBE": [-0.1, 0.71, 6.8, 7.9, 8.7], "bonds_at_the_saddle": "C–H 1.41 Å", "log10_prefactor": 14.1}, {"step": "cyclo[C(CH2C)CHCHCHCH]* → CHCHCHCHCCH2C*", "rev-vdW-DF2": [0.38, 1.09, 1.7, 3.7, 5.1], "r²SCAN+rVV10": [0.2, 1.07, 1.9, 3.9, 5.2], "optB88-vdW": [0.49, 1.14, 1.2, 3.2, 4.7], "RPBE": [0.51, 1.13, 1.3, 3.3, 4.7], "bonds_at_the_saddle": "C–C 1.97 Å", "log10_prefactor": 13.3}, {"step": "CCH2CHCCCHCHC* → CCHCHCCCHCHC* + H*", "rev-vdW-DF2": [-0.18, 0.79, 6.2, 7.4, 8.3], "r²SCAN+rVV10": [-0.28, 0.78, 6.3, 7.5, 8.4], "optB88-vdW": [-0.1, 0.87, 5.3, 6.7, 7.7], "RPBE": [-0.06, 0.89, 5.1, 6.5, 7.5], "bonds_at_the_saddle": "C–H 1.47 Å", "log10_prefactor": 14.4}, {"step": "CHCHCHCHCCH2C* → CHCCHCHCCH2C* + H*", "rev-vdW-DF2": [-0.67, 0.13, 11.7, 11.9, 12.1], "r²SCAN+rVV10": [-0.7, 0.17, 11.3, 11.6, 11.7], "optB88-vdW": [-0.69, 0.12, 11.7, 11.9, 12.1], "RPBE": [-0.7, 0.09, 12.1, 12.2, 12.3], "bonds_at_the_saddle": "C–H 1.35 Å", "log10_prefactor": 13.0}, {"step": "CHCCHCHCCH2C* → CCH2CCHCHCC* + H*", "rev-vdW-DF2": [0.28, 0.98, 4.0, 5.6, 6.8], "r²SCAN+rVV10": [0.19, 0.97, 4.2, 5.8, 6.9], "optB88-vdW": [0.33, 1.04, 3.4, 5.1, 6.4], "RPBE": [0.34, 1.04, 3.4, 5.1, 6.4], "bonds_at_the_saddle": "C–H 1.52 Å", "log10_prefactor": 14.3}, {"step": "CCH2CCHCHCC* → CCHCHCC* + CH2C*", "rev-vdW-DF2": [0.28, 1.17, 2.2, 4.2, 5.7], "r²SCAN+rVV10": [0.21, 1.24, 1.4, 3.6, 5.2], "optB88-vdW": [0.33, 1.11, 2.7, 4.7, 6.1], "RPBE": [0.22, 1.1, 2.9, 4.9, 6.2], "bonds_at_the_saddle": "C–C 2.54 Å", "log10_prefactor": 14.5}, {"step": "CH2C* → CHC* + H*", "rev-vdW-DF2": [-0.34, 0.41, 9.7, 10.2, 10.6], "r²SCAN+rVV10": [-0.43, 0.37, 10.1, 10.6, 10.9], "optB88-vdW": [-0.3, 0.44, 9.3, 9.9, 10.4], "RPBE": [-0.23, 0.5, 8.7, 9.5, 10.0], "bonds_at_the_saddle": "C–H 1.44 Å", "log10_prefactor": 13.8}, {"step": "2 CHC* → CCHCHC*", "times": "1/2", "rev-vdW-DF2": [0.29, 1.6, -4.2, -1.2, 0.9], "r²SCAN+rVV10": [0.35, 1.71, -5.4, -2.2, 0.0], "optB88-vdW": [0.3, 1.59, -4.2, -1.2, 0.9], "RPBE": [0.27, 1.64, -4.6, -1.6, 0.6], "bonds_at_the_saddle": "C–C 2.00 Å", "log10_prefactor": 12.8}, {"step": "2 H* → H2*, with no saddle by assumption", "times": "7", "note": "Many starts of H2* fell apart as they relaxed on the learned potential PET-MAD, so the simulation lets it split and rejoin with no saddle, beside any path that has one. DFT didn't test that.", "reaction_energy_eV": {"rev-vdW-DF2": 1.24, "r²SCAN+rVV10": 1.51, "optB88-vdW": 1.13, "RPBE": 1.04}}, {"step": "H2* → H2(g)", "times": "7", "rev-vdW-DF2": [0.05, 0.05, 11.7, 11.6, 11.6], "r²SCAN+rVV10": [0.07, 0.07, 11.5, 11.5, 11.4], "optB88-vdW": [0.06, 0.06, 11.5, 11.5, 11.5], "RPBE": [-0.03, 0.0, 12.6, 12.3, 12.2], "log10_prefactor": 12.1}, {"step": "Ir* → Ir(s)", "reaction_energy_eV": {"rev-vdW-DF2": -0.85, "r²SCAN+rVV10": -0.91, "optB88-vdW": -0.74, "RPBE": -0.7}}]}, {"dose": "O3", "sum": "CCHCHCCCHCHC* + CCHCHCC* + 1/2 CCHCHC* + 81/2 O3(g) → 15 CO2(g) + 81/2 O2(g) + 7/2 H2O(g) + 7 O*", "steps": [{"step": "CCHCHCCCHCHC* → CHCHCCCHCHC* + C*", "rev-vdW-DF2": [-0.45, 1.45, -1.2, 1.4, 3.2], "r²SCAN+rVV10": [-0.53, 1.59, -2.7, 0.2, 2.2], "optB88-vdW": [-0.36, 1.48, -1.5, 1.2, 3.0], "RPBE": [-0.43, 1.39, -0.5, 2.0, 3.7], "bonds_at_the_saddle": "C–C 2.02 Å", "log10_prefactor": 14.2}, {"step": "CHCHCCCHCHC* → CCHCHCC* + C2H2*", "rev-vdW-DF2": [-0.05, 1.35, -0.7, 1.7, 3.4], "r²SCAN+rVV10": [-0.14, 1.39, -1.1, 1.4, 3.2], "optB88-vdW": [-0.06, 1.36, -0.9, 1.6, 3.3], "RPBE": [-0.1, 1.36, -0.9, 1.6, 3.3], "bonds_at_the_saddle": "C–C 2.02 Å", "log10_prefactor": 13.6}, {"step": "CCHCHCC* → CCHCHC* + C*", "times": "2", "rev-vdW-DF2": [-0.43, 1.38, -0.4, 2.0, 3.8], "r²SCAN+rVV10": [-0.5, 1.5, -1.7, 1.0, 2.9], "optB88-vdW": [-0.3, 1.49, -1.6, 1.1, 3.0], "RPBE": [-0.45, 1.35, -0.1, 2.3, 4.0], "bonds_at_the_saddle": "C–C 1.87 Å", "log10_prefactor": 14.2}, {"step": "O3(g) → O2* + O*", "times": "81/2", "note": "No minimum was found for O3*, whose pieces stand for it.", "rev-vdW-DF2": [-5.43, 0.0, 5.1, 5.0, 5.0], "r²SCAN+rVV10": [-5.93, 0.0, 5.1, 5.0, 5.0], "optB88-vdW": [-5.52, 0.0, 5.1, 5.0, 5.0], "RPBE": [-4.49, 0.0, 5.1, 5.0, 5.0]}, {"step": "O2* → O2(g)", "times": "81/2", "rev-vdW-DF2": [2.0, 2.0, -4.0, -0.4, 2.1], "r²SCAN+rVV10": [1.94, 1.94, -3.5, 0.0, 2.5], "optB88-vdW": [2.02, 2.02, -4.3, -0.6, 1.9], "RPBE": [1.32, 1.32, 3.2, 5.5, 7.1], "log10_prefactor": 17.1}, {"step": "CCHCHC* + O* → CCHCHCO*", "times": "5/2", "rev-vdW-DF2": [-0.09, 1.01, 1.8, 3.6, 4.9], "r²SCAN+rVV10": [0.03, 1.08, 1.0, 3.0, 4.4], "optB88-vdW": [-0.21, 0.92, 2.7, 4.4, 5.6], "RPBE": [-0.31, 1.05, 1.4, 3.3, 4.7], "bonds_at_the_saddle": "C–O 2.13 Å", "log10_prefactor": 12.5}, {"step": "CCHCHCO* → CHCHC* + CO*", "times": "5/2", "rev-vdW-DF2": [-0.69, 0.79, 5.3, 6.8, 7.8], "r²SCAN+rVV10": [-0.83, 0.75, 5.7, 7.1, 8.0], "optB88-vdW": [-0.7, 0.82, 5.0, 6.5, 7.5], "RPBE": [-0.8, 0.77, 5.5, 6.9, 7.9], "bonds_at_the_saddle": "C–C 1.65 Å", "log10_prefactor": 13.7}, {"step": "CHCHC* + O* → CHCHCO*", "times": "5/2", "rev-vdW-DF2": [-0.12, 0.76, 4.9, 6.2, 7.2], "r²SCAN+rVV10": [-0.05, 0.88, 3.6, 5.2, 6.3], "optB88-vdW": [-0.09, 0.78, 4.6, 6.0, 7.0], "RPBE": [-0.29, 0.82, 4.2, 5.7, 6.8], "bonds_at_the_saddle": "C–O 2.00 Å", "log10_prefactor": 12.9}, {"step": "CHCHCO* → C2H2* + CO*", "times": "5/2", "rev-vdW-DF2": [-1.49, 0.05, 12.3, 12.4, 12.5], "r²SCAN+rVV10": [-1.59, 0.04, 12.5, 12.6, 12.6], "optB88-vdW": [-1.53, 0.07, 12.2, 12.3, 12.3], "RPBE": [-1.63, 0.05, 12.3, 12.4, 12.5], "bonds_at_the_saddle": "C–C 1.70 Å", "log10_prefactor": 12.9}, {"step": "C2H2* + O* → CHCHO*", "times": "7/2", "rev-vdW-DF2": [0.42, 1.32, -1.3, 1.1, 2.9], "r²SCAN+rVV10": [0.38, 1.36, -1.8, 0.8, 2.6], "optB88-vdW": [0.41, 1.33, -1.4, 1.1, 2.8], "RPBE": [0.44, 1.35, -1.7, 0.8, 2.6], "bonds_at_the_saddle": "C–O 1.91 Å", "log10_prefactor": 12.7}, {"step": "CHCHO* → HCO* + CH*", "times": "7/2", "rev-vdW-DF2": [-0.62, 1.0, 3.1, 4.8, 6.1], "r²SCAN+rVV10": [-0.67, 1.11, 1.9, 3.9, 5.3], "optB88-vdW": [1.01, 3.0, 4.8, 6.1], "RPBE": [-0.6, 0.88, 4.4, 5.9, 7.0], "bonds_at_the_saddle": "C–C 1.88 Å", "log10_prefactor": 13.7}, {"step": "HCO* → CO* + H*", "times": "7", "rev-vdW-DF2": [-0.87, 0.71, 7.1, 8.4, 9.3], "r²SCAN+rVV10": [-0.95, 0.84, 5.7, 7.2, 8.3], "optB88-vdW": [-0.91, 0.65, 7.7, 8.9, 9.7], "RPBE": [-1.19, 0.41, 10.3, 11.0, 11.5], "bonds_at_the_saddle": "C–H 1.17 Å", "log10_prefactor": 14.6}, {"step": "CH* + O* → HCO*", "times": "7/2", "rev-vdW-DF2": [0.26, 0.91, 2.9, 4.6, 5.8], "r²SCAN+rVV10": [0.32, 1.0, 1.9, 3.8, 5.1], "optB88-vdW": [0.23, 0.84, 3.7, 5.2, 6.3], "RPBE": [0.28, 0.93, 2.7, 4.4, 5.7], "bonds_at_the_saddle": "C–O 1.99 Å", "log10_prefactor": 12.6}, {"step": "C* + O* → CO*", "times": "3", "rev-vdW-DF2": [-0.7, 1.42, -2.4, 0.2, 2.1], "r²SCAN+rVV10": [-0.64, 1.54, -3.7, -0.9, 1.2], "optB88-vdW": [-0.81, 1.34, -1.6, 0.9, 2.7], "RPBE": [-1.04, 1.44, -2.6, 0.1, 2.0], "bonds_at_the_saddle": "C–O 2.00 Å", "log10_prefactor": 12.7}, {"step": "CO* + O* → CO2*", "times": "15", "rev-vdW-DF2": [0.86, 0.95, 2.3, 4.0, 5.2], "r²SCAN+rVV10": [0.84, 1.04, 1.4, 3.3, 4.6], "optB88-vdW": [0.95, 1.0, 1.4, 3.2, 4.5], "RPBE": [1.14, 1.14, -0.6, 1.6, 3.1], "bonds_at_the_saddle": "C–O 1.71 Å", "log10_prefactor": 12.4}, {"step": "CO2* → CO2(g)", "times": "15", "rev-vdW-DF2": [0.3, 0.3, 13.0, 13.1, 13.1], "r²SCAN+rVV10": [0.59, 0.59, 10.5, 11.6, 12.3], "optB88-vdW": [0.24, 0.24, 13.0, 13.1, 13.1], "RPBE": [-0.64, 0.0, 13.0, 13.1, 13.1], "log10_prefactor": 15.7}, {"step": "H* + O* → OH*", "times": "7", "rev-vdW-DF2": [-0.02, 0.82, 5.0, 6.5, 7.5], "r²SCAN+rVV10": [-0.02, 0.93, 3.8, 5.5, 6.7], "optB88-vdW": [-0.04, 0.86, 4.6, 6.1, 7.2], "RPBE": [-0.07, 0.84, 4.8, 6.2, 7.3], "bonds_at_the_saddle": "O–H 1.40 Å", "log10_prefactor": 13.6}, {"step": "2 OH* → H2O* + O*", "times": "7/2", "rev-vdW-DF2": [0.47, 0.47, 9.8, 10.8, 11.4], "r²SCAN+rVV10": [0.59, 0.59, 8.5, 9.7, 10.6], "optB88-vdW": [0.47, 0.47, 9.8, 10.8, 11.3], "RPBE": [0.35, 0.35, 10.9, 11.2, 11.5], "bonds_at_the_saddle": "O–H 1.22 Å, H–O 1.22 Å", "log10_prefactor": 14.9}, {"step": "H2O* → H2O(g)", "times": "7/2", "rev-vdW-DF2": [0.56, 0.56, 9.5, 10.3, 10.9], "r²SCAN+rVV10": [0.72, 0.72, 7.8, 9.0, 9.7], "optB88-vdW": [0.56, 0.56, 9.5, 10.3, 10.9], "RPBE": [0.14, 0.14, 13.0, 13.1, 13.1], "log10_prefactor": 15.3}]}, {"dose": "H2", "sum": "7 H2(g) + 7 O* → 7 H2O(g)", "steps": [{"step": "H2(g) → H2*", "times": "7", "rev-vdW-DF2": [-0.05, 0.0, 5.8, 5.7, 5.7], "r²SCAN+rVV10": [-0.07, 0.0, 5.8, 5.7, 5.7], "optB88-vdW": [-0.06, 0.0, 5.8, 5.7, 5.7], "RPBE": [0.03, 0.03, 5.8, 5.7, 5.7]}, {"step": "H2* → 2 H*, with no saddle by assumption", "times": "7", "note": "Many starts of H2* fell apart as they relaxed on the learned potential PET-MAD, so the simulation lets it split and rejoin with no saddle, beside any path that has one. DFT didn't test that.", "reaction_energy_eV": {"rev-vdW-DF2": -1.24, "r²SCAN+rVV10": -1.51, "optB88-vdW": -1.13, "RPBE": -1.04}}, {"step": "H* + O* → OH*", "times": "14", "values": "as above"}, {"step": "2 OH* → H2O* + O*", "times": "7", "values": "as above"}, {"step": "H2O* → H2O(g)", "times": "7", "values": "as above"}]}]}, "competing_reactions": {"fastest_steps_of_each_reactant_and_ligand": {"Ir(EtCp)(cod)*": [{"step": "Ir(EtCp)(cod)* → Ir(cod)* + (EtCp)*", "values": "as above"}, {"step": "Ir(EtCp)(cod)* → Ir(cyclo[C(CH2CH2)CHCHCHCH])(cod)* + H*", "rev-vdW-DF2": [-3.37, 8.7, 9.4, 9.9], "r²SCAN+rVV10": [-3.81, 0.41, 9.9, 10.4, 10.7], "optB88-vdW": [-3.16, 0.68, 6.9, 7.9, 8.7], "RPBE": [-1.9, 0.83, 5.3, 6.6, 7.5], "bonds_at_the_saddle": "C–H 1.44 Å", "log10_prefactor": 13.9}, {"step": "Ir(EtCp)(cod)* → Ir(cyclo[CH2CH2CHCHCH2CHCHCH])(EtCp)* + H*", "rev-vdW-DF2": [-3.32, 8.4, 9.2, 9.8], "r²SCAN+rVV10": [-3.85, 0.46, 9.3, 9.9, 10.4], "optB88-vdW": [-3.06, 0.57, 8.2, 9.0, 9.6], "RPBE": [-1.67, 0.75, 6.3, 7.4, 8.2], "bonds_at_the_saddle": "C–H 1.41 Å", "log10_prefactor": 14.0}, {"step": "Ir(EtCp)(cod)* → Ir(EtCp)(cod)(g)", "rev-vdW-DF2": [1.81, 1.81, -0.9, 2.5, 4.7], "r²SCAN+rVV10": [2.23, 2.23, -5.4, -1.3, 1.6], "optB88-vdW": [1.83, 1.83, -1.1, 2.2, 4.5], "RPBE": [-0.14, 0.0, 13.0, 13.1, 13.1], "log10_prefactor": 18.3}], "H2*": [{"step": "H2* → 2 H*, with no saddle by assumption", "values": "as above"}, {"step": "H2* → H2(g)", "values": "as above"}], "(EtCp)*": [{"step": "(EtCp)* → cyclo[C(CH2CH2)CHCHCHCH]* + H*", "values": "as above"}, {"step": "(EtCp)* + O* → cyclo[C(CH2CH2)CHCHCHCH]* + OH*", "rev-vdW-DF2": [-0.51, 0.9, 3.7, 5.1, 6.1], "r²SCAN+rVV10": [-0.65, 0.86, 4.1, 5.4, 6.3], "optB88-vdW": [-0.43, 1.01, 2.5, 4.1, 5.2], "RPBE": [-0.17, 1.31, -0.6, 1.5, 3.0], "bonds_at_the_saddle": "C–H 1.37 Å, H–O 1.34 Å", "log10_prefactor": 13.0}], "cod*": [{"step": "cod* → cyclo[CH2CH2CHCHCH2CHCHCH]* + H*", "rev-vdW-DF2": [-0.71, 0.35, 9.4, 10.0, 10.4], "r²SCAN+rVV10": [-0.87, 0.33, 9.7, 10.2, 10.6], "optB88-vdW": [-0.64, 0.4, 8.9, 9.6, 10.0], "RPBE": [-0.58, 0.43, 8.6, 9.3, 9.8], "bonds_at_the_saddle": "C–H 1.18 Å", "log10_prefactor": 13.1}, {"step": "cod* → cyclo[CCH2CH2CHCHCH2CH2CH]* + H*", "rev-vdW-DF2": [-0.25, 0.53, 9.2, 9.9, 10.5], "r²SCAN+rVV10": [-0.43, 0.51, 9.4, 10.1, 10.6], "optB88-vdW": [-0.1, 0.6, 8.5, 9.3, 9.9], "RPBE": [-0.06, 0.6, 8.5, 9.4, 10.0], "bonds_at_the_saddle": "C–H 1.51 Å", "log10_prefactor": 14.6}, {"step": "cod* + O* → cyclo[CCH2CH2CHCHCH2CH2CH]* + OH*", "rev-vdW-DF2": [-0.27, 0.75, 6.1, 7.2, 8.1], "r²SCAN+rVV10": [-0.45, 0.76, 5.9, 7.1, 8.0], "optB88-vdW": [-0.14, 0.81, 5.4, 6.7, 7.6], "RPBE": [-0.13, 0.86, 4.9, 6.3, 7.2], "bonds_at_the_saddle": "C–H 1.37 Å, H–O 1.25 Å", "log10_prefactor": 13.8}, {"step": "cod* → cod(g)", "rev-vdW-DF2": [2.84, 2.84, -11.4, -6.1, -2.4], "r²SCAN+rVV10": [3.3, 3.3, -16.3, -10.1, -5.8], "optB88-vdW": [2.72, 2.72, -10.1, -5.0, -1.5], "RPBE": [0.82, 0.82, 10.1, 11.7, 12.7], "log10_prefactor": 18.9}]}, "the_precursor_alone": {"about": "One dose and purge of the precursor on the clean face at 400 °C, in rev-vdW-DF2's simulation.", "gases_given_off_less_taken_up_per_nm2": {"H2(g)": 8.3, "Ir(EtCp)(cod)(g)": -1.2}, "left_on_each_nm2": {"C*": 1.5, "CCHCHCC*": 1.0, "CCHCHCCCHCHC*": 0.79, "CHCCHCHC*": 0.51, "CCHCHC*": 0.43}, "one_of_its_routes": "Ir(EtCp)(cod)(g) → Ir(s) + CCHCHCCCHCHC* + CHCCHCHC* + 1/2 CCHCHC* + 13/2 H2(g)", "steps": [{"step": "Ir(EtCp)(cod)(g) → Ir(EtCp)(cod)*", "values": "as above"}, {"step": "Ir(EtCp)(cod)* → Ir(cod)* + (EtCp)*", "values": "as above"}, {"step": "Ir(cod)* → Ir(cyclo[CCH2CH2CHCHCH2CH2CH])* + H*", "values": "as above"}, {"step": "Ir(cyclo[CCH2CH2CHCHCH2CH2CH])* → Ir* + cyclo[CCH2CH2CHCHCH2CH2CH]*", "values": "as above"}, {"step": "cyclo[CCH2CH2CHCHCH2CH2CH]* → cyclo[CCCH2CH2CHCHCH2CH2]* + H*", "values": "as above"}, {"step": "cyclo[CCCH2CH2CHCHCH2CH2]* → cyclo[CCCH2CH2CCHCH2CH2]* + H*", "values": "as above"}, {"step": "cyclo[CCCH2CH2CCHCH2CH2]* → cyclo[CCCH2CH2CCCH2CH2]* + H*", "values": "as above"}, {"step": "cyclo[CCCH2CH2CCCH2CH2]* → cyclo[CCCH2CH2CCCH2CH]* + H*", "values": "as above"}, {"step": "cyclo[CCCH2CH2CCCH2CH]* → cyclo[CCCH2CH2CCCHCH]* + H*", "values": "as above"}, {"step": "cyclo[CCCH2CH2CCCHCH]* → cyclo[CCCH2CHCCCHCH]* + H*", "values": "as above"}, {"step": "(EtCp)* → cyclo[C(CH2CH2)CHCHCHCH]* + H*", "values": "as above"}, {"step": "cyclo[C(CH2CH2)CHCHCHCH]* → cyclo[C(CH2CH)CHCHCHCH]* + H*", "values": "as above"}, {"step": "cyclo[CCCH2CHCCCHCH]* → CCH2CHCCCHCHC*", "values": "as above"}, {"step": "cyclo[C(CH2CH)CHCHCHCH]* → cyclo[C(CH2C)CHCHCHCH]* + H*", "values": "as above"}, {"step": "cyclo[C(CH2C)CHCHCHCH]* → CHCHCHCHCCH2C*", "values": "as above"}, {"step": "CCH2CHCCCHCHC* → CCHCHCCCHCHC* + H*", "values": "as above"}, {"step": "CHCHCHCHCCH2C* → CHCCHCHCCH2C* + H*", "values": "as above"}, {"step": "CHCCHCHCCH2C* → CHCCHCHC* + CH2C*", "rev-vdW-DF2": [0.19, 1.16, 2.2, 4.3, 5.7], "r²SCAN+rVV10": [0.15, 1.24, 1.4, 3.6, 5.2], "optB88-vdW": [0.26, 1.11, 2.8, 4.7, 6.1], "RPBE": [0.14, 1.1, 2.9, 4.8, 6.2], "bonds_at_the_saddle": "C–C 2.50 Å", "log10_prefactor": 14.5}, {"step": "CH2C* → CHC* + H*", "values": "as above"}, {"step": "2 CHC* → CCHCHC*", "times": "1/2", "values": "as above"}, {"step": "2 H* → H2*, with no saddle by assumption", "times": "13/2", "values": "as above"}, {"step": "H2* → H2(g)", "times": "13/2", "values": "as above"}, {"step": "Ir* → Ir(s)", "values": "as above"}]}, "by_thermodynamics": {"about": "Each reactant's most favourable overall reaction by itself or with the film, whatever its rate, among the calculated solids and this network's gases, by rev-vdW-DF2's free energy at 300 °C.", "Ir(EtCp)(cod)": {"reaction": "Ir(EtCp)(cod)(g) → Ir(s) + 39/4 C(s) + 21/4 CH4(g)", "electronic energy, and free energy at 200, 300 and 400 °C with each gas at 1 bar, in eV": {"rev-vdW-DF2": [-5.79, -8.85, -9.42, -9.96], "r²SCAN+rVV10": [-5.97, -9.03, -9.59, -10.14], "optB88-vdW": [-5.98, -9.04, -9.61, -10.15], "RPBE": [-5.19, -8.25, -8.82, -9.37]}, "agreement": "The functionals agree on the sign at 300 °C, where they differ by up to 0.79 eV, or 8% of its mean size."}, "O3": {"reaction": "3/2 Ir(s) + O3(g) → 3/2 IrO2(s)", "electronic energy, and free energy at 200, 300 and 400 °C with each gas at 1 bar, in eV": {"rev-vdW-DF2": [-5.52, -4.38, -4.16, -3.93], "r²SCAN+rVV10": [-6.27, -5.12, -4.9, -4.68], "optB88-vdW": [-5.96, -4.81, -4.59, -4.37], "RPBE": [-4.19, -3.04, -2.82, -2.6]}, "agreement": "The functionals agree on the sign at 300 °C, where they differ by up to 2.08 eV, or 51% of its mean size."}, "H2": "none"}, "decomposition_in_the_gas": {"method": "Single points in Gaussian bases in our DFT code, on PBE0-D3(BJ) structures, for the single steps that a search with the learned potential OrbMol-v2 found likeliest. Saddles have transition-state theory's rates, and bonds that break without one a ceiling, from rejoining at every collision. The rates are for 10 Pa of the vapour in 100 Pa of N2, and are forward ones alone, so less is lost where the products rejoin. Surfaces, chains and routes of several steps aren't counted, and can be far faster. Against 5 measured rates of silanes' and aluminium alkyls' eliminations at high pressure, the rates were off by a mean factor of 18.1 in ωB97M-V, 19.8 in PBE0-D3(BJ) and 86.0 in r²SCAN-D4. As free-energy barriers, in ωB97M-V, 8 differences between them of over 0.2 eV (0.68 on average) were 29% off, and 100% had the right sign. So ωB97M-V missed our pass mark (tenfold, with differences under 50% off and 85% right in sign). No transition metal's rate was checked, nor the slowing at low pressure. These rates aren't in the simulation.", "Ir(EtCp)(cod)": {"fastest_at_400_°C": "Ir(EtCp)(cod) → Ir(cyclo[C(CH2)CHCHCHCH])(cod) + CH3", "doubts": ["A cyclic diene can pass its hydrogens to the metal and on to another ligand, or lose them as H2, in several steps, which the total lacks."], "log10 of a ceiling on the calculated channels' forward rate per second at 200, 300 and 400 °C": {"ωB97M-V": [-18.6, -12.0, -7.3], "PBE0-D3(BJ)": [-16.9, -10.6, -6.1], "r²SCAN-D4": [-13.4, -7.7, -3.7], "ωB97M(2)": [-18.9, -12.2, -7.5]}}, "O3": {"fastest_at_400_°C": "O3 → O2 + O", "log10 of a ceiling on the calculated channels' forward rate per second at 200, 300 and 400 °C": {"ωB97M-V": [0.5, 1.8, 2.7], "PBE0-D3(BJ)": [0.5, 1.8, 2.7], "r²SCAN-D4": [-1.4, 0.2, 1.4], "ωB97M(2)": [0.3, 1.6, 2.5], "CCSD(T)": [-1.6, 0.1, 1.3]}}, "H2": {"fastest_at_400_°C": "H2 → 2 H", "log10 of a ceiling on the calculated channels' forward rate per second at 200, 300 and 400 °C": {"ωB97M-V": [-39.8, -31.6, -25.8], "PBE0-D3(BJ)": [-38.0, -30.1, -24.5], "r²SCAN-D4": [-39.4, -31.3, -25.6], "ωB97M(2)": [-39.8, -31.6, -25.8], "CCSD(T)": [-40.2, -31.9, -26.1]}}}}, "simulated_growth": {"about": "Simulated every 25 °C. Growth is the metal's atoms a nm² in the last cycle, and counts from 0.15. It's unlimited, as in chemical vapour deposition, if it's over 30 or if a dose of the precursor by itself still deposits over a quarter as much after 200 to 1,900 s of it, on the shared steps, which lack any traps or routes that this cycle's add. That deposit may then still be changing, by tenfold or more. What one reactant deposits otherwise is named at about that share, and etching is a net loss of the metal. Such rates assume an endless supply of gas. Self-limited growth needn't be saturated, since the cycle may clear the residues that stop a reactant by itself. A window is where growth is self-limited, the metal's share of the deposit is within 9 at.% of the film's, the precursor doesn't go on depositing with its residues, and no foreign solid is named. One is named only if it's favoured at the end of every dose (in unlimited growth, of the precursor's), among the elements and the incomplete set of compounds, nearly all binary, that were calculated. The face also has to hold over one atom a nm² of each of its foreign elements, even if only in whole ligands, so a solid may be favoured within a window too. Of several, the one that gains most for each of its atoms is named, though another may be more stable. Where the cycles swing, and no solid passes that test in all of them, one that passes it in over half of them is named. Wherever growth passed those tests as self-limited, up to five cycles were also run with the precursor's dose 100 times as long, and likewise with that of any co-reactant with Al or Zn. The precursor's part of a deposit is its metal, and that co-reactant's is all the rest. Unless that part was then under 4.5 atoms a nm², or under 7.5 times the usual growth, whole runs followed with the dose 10 and 100 times as long, and one that swings gives its mean. A rise from one length to the next is steep if each usual dose's length adds over 0.15 atoms a nm², and over a quarter of the usual growth. Growth doesn't count as self-limited where that part passes 45 atoms a nm² (80 for the precursor on a metal, with a co-reactant of Si or B, or with one of Al or Zn where the precursor alone deposits under 0.15) with or after a steep rise, even if it then levels off. Where the hundredfold dose gave under 45, but over 13.5 and over 22.5 times the usual growth, a dose 1,000 times as long was run too, which counts only if its own rise is steep. All those runs start from the clean face, which a longer dose can poison sooner, so a rise can be missed. The amounts are given up to 400 °C, and not for the further runs. All four functionals put every checked deposition from a halide, a carbonyl or RuO4 too far uphill, by about half of its enthalpy's mean size, so a lack of growth, or etching, may be false even where they agree.", "doubt": "The precursor's carbon has no sink in the model's main runs, so any that stays shuts the face, and limits the growth by assumption. A lack of deposition by the precursor alone, or a window's upper end, is therefore no sign that it's stable. In the other limit, if its carbon can also become graphite with no barrier, which may be too easy, the precursor alone first goes on depositing at 325 °C in rev-vdW-DF2. Only bare C atoms and chains become graphite, so any other fragments can jam the face, and delay that by over 100 K. IrO2 or IrO3 leaves as fast as its vapour pressure in the model allows at 325 to 650 °C in rev-vdW-DF2; 500 to 650 °C in r²SCAN+rVV10; 350 to 650 °C in optB88-vdW. That rate is an upper bound, and the pressure can be several powers of ten off, so any etching, onset or end of growth there is unsure. Up to 400 °C the film is etched as IrO3 in only some functionals (375 to 400 °C in rev-vdW-DF2; 400 °C in optB88-vdW; 50 to 400 °C in RPBE), so that may be their error. At 50 °C that gas's vapour pressure is about 1e-21 Pa in rev-vdW-DF2, 1e-30 Pa in r²SCAN+rVV10, 1e-22 Pa in optB88-vdW and 1e2 Pa in RPBE.", "rev-vdW-DF2": {"outcomes": {"50 °C": "no growth of Ir", "75 to 100 °C": "no growth of Ir, with solid C favoured", "125 to 175 °C": "no growth of Ir", "200 to 350 °C": "self-limited growth", "375 to 650 °C": "etching"}, "°C": [100, 150, 200, 250, 300, 350, 400], "Ir in a cycle": [0, 0, 0.16, 1.5, 1.4, 0.93, -5.5], "Ir from the precursor alone, with no sink for its carbon": [0, 0, 0, 0, 0, 0, 0], "Ir from the precursor alone, if its residues can form solids, and its carbon graphite, with no barrier": [0, 0, 0, 0, 0.019, 6.0, 58], "still_changing_in_the_last_cycle": "50 °C", "where_the_layer_swings_from_cycle_to_cycle_so_that_the_last_ones'_mean_is_given": "225 °C", "C left in broken ligands by its first dose": [20, 23, 23, 22, 22, 20, 17], "at_175_°C_where_the_cycles_give_no_growth": {"left_on_each_nm2": {"CCHCHCCCHCHC*": 2.0, "CCHCHCC*": 1.1, "H*": 0.42, "CHCHCCCHCHC*": 0.3}, "most_limiting_step": "The face is still slowly filling with C, of which the doses remove less than they bring."}}, "r²SCAN+rVV10": {"outcomes": {"50 °C": "no growth of Ir", "75 to 100 °C": "no growth of Ir, with solid C favoured", "125 to 225 °C": "no growth of Ir", "250 to 550 °C": "self-limited growth", "575 to 650 °C": "etching"}, "°C": [100, 150, 200, 250, 300, 350, 400], "Ir in a cycle": [0, 0, 0, 0.94, 1.6, 1.5, 1.4], "Ir from the precursor alone, with no sink for its carbon": [0, 0, 0, 0, 0, 0, 0], "Ir from the precursor alone, if its residues can form solids, and its carbon graphite, with no barrier": [0, 0, 0, 0, 0, 0.46, 2.9], "C left in broken ligands by its first dose": [24, 25, 25, 25, 23, 22, 21], "at_225_°C_where_the_cycles_give_no_growth": {"left_on_each_nm2": {"H*": 4.6, "CCHCHCCCHCHC*": 1.8, "CCHCHCC*": 1.3, "CHCHCCCHCHC*": 0.24}, "most_limiting_step": "The face is still slowly filling with C, of which the doses remove less than they bring."}}, "optB88-vdW": {"outcomes": {"50 °C": "no growth of Ir", "75 to 100 °C": "no growth of Ir, with solid C favoured", "125 to 200 °C": "no growth of Ir", "225 to 375 °C": "self-limited growth", "400 to 650 °C": "etching"}, "°C": [100, 150, 200, 250, 300, 350, 400], "Ir in a cycle": [0, 0.006, 0.047, 1.4, 1.4, 1.3, -0.81], "Ir from the precursor alone, with no sink for its carbon": [0, 0, 0, 0, 0, 0, 0], "Ir from the precursor alone, if its residues can form solids, and its carbon graphite, with no barrier": [0, 0, 0, 0, 0.026, 3.2, 56], "C left in broken ligands by its first dose": [19, 22, 22, 22, 22, 21, 20], "at_200_°C_where_the_cycles_give_no_growth": {"left_on_each_nm2": {"CCHCHCC*": 2.5, "CCHCHCCCHCHC*": 0.44, "CHCHCCCHCHC*": 0.28, "C*": 0.052}, "most_limiting_step": "CCHCHCCCHCHC* → CHCHCCCHCHC* + C*, in the dose and purge of O3. Its barrier on the bare face is 1.48 eV. Made ten times faster both ways, it raises the growth a few cycles later from 0.047 to 0.53, the most of 59 tried that pile up no residue. Over the last 20 of 200 more cycles the mean growth is 0.55 with that haste, and 0.047 without."}}, "RPBE": {"outcomes": {"50 to 650 °C": "etching"}, "°C": [100, 150, 200, 250, 300, 350, 400], "Ir in a cycle": [-1500, -16000000, -15000000, -14000000, -12000000, -11000000, -10000000], "Ir from the precursor alone, with no sink for its carbon": [0, 0, 0, 0, 0, 0, 0], "Ir from the precursor alone, if its residues can form solids, and its carbon graphite, with no barrier": [0, 0, 0, 0, 0, 0, 0], "C left in broken ligands by its first dose": [0, 0, 0, 0, 0, 0, 0.0069]}, "rev-vdW-DF2, if every adsorbate crowds every other": {"50 to 100 °C": "no growth of Ir", "125 to 225 °C": "no growth of Ir, with solid C favoured", "250 to 350 °C": "self-limited growth", "375 to 650 °C": "etching"}}, "one_simulated_cycle": {"about": "Cycle 3 of rev-vdW-DF2's simulation at 275 °C, on each nm². Only the largest amounts are given.", "doses": [{"dose": "Ir(EtCp)(cod)", "gases_given_off_less_taken_up": {"H2(g)": 9.9, "Ir(EtCp)(cod)(g)": -1.5}, "left_after_its_purge": {"CCHCHCCCHCHC*": 1.5, "CCHCHC*": 0.67, "CCHCHCC*": 0.66, "CHCCHCHC*": 0.64, "CHCHCCCHCHC*": 0.076, "CCH2CCHCHCC*": 0.07}}, {"dose": "O3", "gases_given_off_less_taken_up": {"O2(g)": 24000000, "O3(g)": -16000000, "CO2(g)": 22, "H2O(g)": 5.5}, "left_after_its_purge": {"O*": 13}}, {"dose": "H2", "gases_given_off_less_taken_up": {"H2(g)": -13, "H2O(g)": 13}, "left_after_its_purge": {}}]}, "simulated_window_up_to_400_°C": {"rev-vdW-DF2": "200 to 350 °C", "r²SCAN+rVV10": "250 to 400 °C", "optB88-vdW": "225 to 375 °C", "RPBE": "none", "agreement": "The functionals disagree on whether there is one.", "rev-vdW-DF2, if every adsorbate crowds every other": "250 to 350 °C", "rev-vdW-DF2, if the steps whose tops weren't found have no barrier": "200 to 350 °C", "what the precursor's own deposition leaves of each window if its carbon can also become graphite with no barrier": {"rev-vdW-DF2": "200 to 300 °C", "r²SCAN+rVV10": "250 to 325 °C", "optB88-vdW": "225 to 300 °C"}, "caveat": "Within rev-vdW-DF2's window, a long dose of the precursor by itself favours solid C. It might go on decomposing on that solid, which the model can't show, so a real window may end far lower.", "solids_within_a_cycle": "At 275 °C rev-vdW-DF2 favours solid C after Ir(EtCp)(cod), by 0.84 eV an atom; and IrO2 after O3, by 0.45 eV an atom. The model keeps such atoms on top, for another dose to remove, so a real film may be less pure, or that solid."}}